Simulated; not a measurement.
{"formula": "Sr6SnO8", "space_group": "Fm-3m", "property": "Seebeck coefficient against doping and temperature", "of": {"carriers": "holes"}, "method": {"name": "Boltzmann equation at a constant relaxation time, on r²SCAN's bands with spin–orbit coupling", "program": "The DFT code and BoltzTraP2 26.3.1"}, "notes": ["BoltzTraP2 interpolated the bands from 54 k-points that symmetry leaves distinct, and misses further points near the edges by about 2 meV.", "Each mass is that of one parabolic band with as many holes and the same conductivity or Seebeck coefficient.", "While one sign of carrier conducts, the coefficient depends on how the relaxation time changes with energy, and not on its length. The second set of values has scattering in proportion to the density of states, which in doped crystals missed measurements by more, nearly always falling short, and sometimes had the wrong sign.", "Doping only moves the Fermi level in the static crystal's bands, which is crude at 10²¹ per cm³. Phonon drag and polarons are left out, and whether the crystal can be so doped or so heated isn't calculated.", "The remaining notes are on the crystal's structure and ground state.", "The gap in r²SCAN is typically 20 to 30% too narrow, by our tests."], "caution": "Some of these results are doubtful; see the notes after them.", "structure": {"cell": {"a": 10.135}, "sites": [["Sr", "24d", 0, 0.25, 0.25], ["Sn", "4a", 0, 0, 0], ["O", "8c", 0.25, 0.25, 0.25], ["O", "24e", 0.2105, 0, 0]], "relaxed_in": "r²SCAN", "starting_structure": "a calculated one, made by putting other elements into a structure from the Materials Project or the Crystallography Open Database and relaxing it with the learned potential PET-OMat"}, "values": {"net_doping_per_cm3": [1e+18, 1e+19, 1e+20, 1e+21], "seebeck_coefficient_microvolt_per_K": {"300 K": [722, 524, 326, 133], "600 K": [793, 595, 397, 202], "900 K": [845, 646, 448, 253]}, "seebeck_coefficient_with_scattering_by_density_of_states_microvolt_per_K": {"300 K": [689, 491, 294, 101], "600 K": [750, 552, 353, 154], "900 K": [795, 597, 398, 200]}, "conductivity_over_relaxation_time_1e18_per_ohm_m_s": {"300 K": [0.017, 0.17, 1.7, 15], "600 K": [0.012, 0.12, 1.2, 11], "900 K": [0.0078, 0.078, 0.78, 7.3]}, "fermi_level_below_the_valence_band_top_eV": {"300 K": [-0.16, -0.1, -0.04, 0.04], "600 K": [-0.37, -0.25, -0.13, -0.01], "900 K": [-0.62, -0.44, -0.26, -0.08]}, "conductivity_mass_in_electron_masses": {"300 K": [1.7, 1.7, 1.7, 1.8], "600 K": [2.4, 2.4, 2.4, 2.7], "900 K": [3.6, 3.6, 3.6, 3.9]}, "seebeck_mass_in_electron_masses": {"300 K": [5.9, 5.9, 5.8, 5.1], "600 K": [5.1, 5.1, 5.1, 4.9], "900 K": [5.1, 5.1, 5.1, 5.0]}, "highest_power_factor_over_relaxation_time_1e10_W_per_m_K2_s": {"300 K": 29, "600 K": 43, "900 K": 46}, "doping_at_that_power_factor_per_cm3": {"300 K": 6e+20, "600 K": 1e+21, "900 K": 1e+21}, "seebeck_coefficient_at_that_power_factor_microvolt_per_K": {"300 K": 173, "600 K": 202, "900 K": 253}, "gap_of_these_bands_eV": 2.9}, "ground_state": {"method": "r²SCAN", "program": "dft", "energy_above_hull_meV_per_atom": 31, "magnetic_order": "none"}, "notes_on_the_results": {"notes": ["The bands have a gap of 2.90 eV, against a gap of 2.91 eV without spin–orbit coupling.", "Within 0.3 eV of their top, the valence bands have maxima at X (3 valleys, shared by 2 bands), at Γ (one valley, shared by 2 bands, 0.10 eV lower), at Γ (one valley, 0.14 eV lower), at Γ (one valley, 0.16 eV lower) and further off at other points. Valleys with a barrier of under 15 meV between them count as one.", "The highest power factor is sought among the dopings of 10¹⁷ to 10²¹ per cm³ that give the coefficient the carriers' own sign, and leave the Fermi level within 0.5 eV of the gap. At 600 and 900 K it is still rising at one of those limits."], "on_the_method": {"known_error": "In our only tests with gaps over 1 eV in r²SCAN, on three oxides and TiCoSb, whose gaps reach 2.2 eV, it fell short of all 14 measured coefficients, typically by a third."}}, "run_times": {"this_property": ["r²SCAN+SOC single point with band energies, 3 runs (15 atoms, 4×4×4 k-mesh): from 11 s (bands at 16 k-points) to 28 s (bands at 68 k-points) on 16 vCPUs (AMD EPYC), summing to 50 s.", "BoltzTraP2, band interpolation and Boltzmann transport (15 atoms, 18 bands, 54 irreducible k-points): 7 s on 4 vCPUs (AMD EPYC).", "BoltzTraP2, band interpolation and search for valleys (15 atoms, 18 bands, 54 irreducible k-points): 4 s on 4 vCPUs (AMD EPYC).", "Together these used 14 vCPU-minutes."]}}